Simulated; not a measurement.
{"formula": "Pd5AgGa3", "space_group": "P6_3/mcm", "property": "orbital make-up of the electronic states", "method": {"name": "r²SCAN, with Löwdin's projections of the states", "program": "our DFT code", "known_error": "In our tests on 61 crystals, our DFT code and VASP agreed within 0.05 eV on a centre and 1 point on a share nine times in ten, but another choice of orbitals often changes a share by 10 to 60% of itself, and typically moves a centre by 0.1 eV, or by 0.3 for an early metal's d and 0.7 for a metal's p."}, "notes": ["Our DFT code projects the states on free atoms' orbitals, made orthogonal by Löwdin's method, and our own script averages over energy, so counts and shares are approximate.", "A shell's centre is the mean energy of the middle 80% of its filled states, over all its element's atoms, and its marks are the means around their 10% and 90% points. Its count includes its share of the bonds, so a formally empty shell has one too.", "Energies are from the Fermi level, and states are counted down to −12 eV, or −17 for Ga 4s and Ga 4p. A shell may have gaps between its marks, so its centre is a mean and needn't be a level. Weight in a distant band can pull a mark far out, and the centre too.", "Densities of states are of both spins, and are converged to about 5%, except beside narrow peaks and in dips. Those at the Fermi level are averaged over about 0.1 eV, so beside a steep edge they take in its tail.", "The rest of the states lies in shells that aren't named, such as most elements' outer s, or in no orbital, as between the atoms. Most metals' empty p shells aren't projected on, so their neighbours' counts and shares take in part of that weight."], "structure": {"cell": {"a": 7.502, "c": 5.52}, "sites": [["Pd", "4d", "1/3", "2/3", 0], ["Pd", "6g", 0.3183, 0, 0.25], ["Ag", "2b", 0, 0, 0], ["Ga", "6g", 0.6459, 0, 0.25]], "relaxed_in": "r²SCAN", "starting_structure": "a calculated one from the Alexandria database"}, "values": {"filled_shells": {"Pd 4d": {"electrons_per_atom": 9.3, "centre_eV": -3.25, "lower_mark_eV": -5.3, "upper_mark_eV": -1.6}, "Ag 4d": {"electrons_per_atom": 9.8, "centre_eV": -5.13, "lower_mark_eV": -6.4, "upper_mark_eV": -3.0}, "Ga 4s": {"electrons_per_atom": 1.2, "centre_eV": -7.08, "lower_mark_eV": -8.9, "upper_mark_eV": -2.0}, "Ga 4p": {"electrons_per_atom": 2.1, "centre_eV": -3.78, "lower_mark_eV": -6.6, "upper_mark_eV": -0.6}}, "states_at_the_fermi_level_per_eV_per_atom": 0.34, "mean_states_per_eV_per_atom_in_ranges_from_the_fermi_level": {"−1.5 to 0 eV": 0.42, "−0.3 to 0 eV": 0.28, "0 to 0.3 eV": 0.36, "0 to 1.5 eV": 0.29}, "shares_at_the_fermi_level_percent": {"Pd 4d": 42, "Ga 4p": 39, "Ga 4s": 5, "Ag 4d": 2, "the rest": 11}, "states_at_the_fermi_level_per_eV_per_atom_of_its_element": {"Pd 4d": 0.25, "Ag 4d": 0.066, "Ga 4s": 0.054, "Ga 4p": 0.4}}, "ground_state": {"method": "r²SCAN", "program": "our DFT code", "energy_above_hull_meV_per_atom": 57, "magnetic_order": "none"}, "notes_on_the_results": {"notes": ["Within 1.5 eV of the Fermi level the density of states, per eV and atom and averaged over about 0.1 eV, is highest (0.61) at the lower end of that range. Within 1.5 eV of the Fermi level it is lowest (0.18) at +1.25 eV."]}, "run_times": {"this_property": ["Our DFT code, r²SCAN single point with density of states (18 atoms, 252 k-points, 1,200-point k-mesh for the density of states): 57 s on 16 vCPUs (Intel Xeon)."]}}